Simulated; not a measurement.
{"formula": "FeRhIrZn", "space_group": "F-43m", "property": "Mössbauer parameters", "of": {"nucleus": "193Ir"}, "method": {"name": "r²SCAN", "program": "dft", "known_error": "In our tests its isomer shifts missed 7 measured ones by 0.12 mm/s on average, of a range of 2.5, but none was in an alloy."}, "notes": ["The parameters are for atoms at rest. They are calculated with harder PAW data than usual. Velocities are for the γ ray of 73 keV.", "The hyperfine field rests on the calculated magnetic order, leaves out its orbital and dipolar parts, which can be as large, and isn't given as a value. It has hardly been tested at this nucleus, and may be several times off.", "The isomer shift is against Ir metal, from the density at the nucleus by a straight line that is fitted to the measured shifts of 7 sites. So few sites make the known error itself unsure, and five of them are complex ions, which we calculated in salts of our own choice.", "The values leave out spin–orbit coupling.", "The remaining notes are on the crystal's structure and ground state.", "r²SCAN can give a metal moments that are too large, or that the real one lacks, and can choose the wrong order."], "structure": {"cell": {"a": 5.978}, "sites": [["Fe", "4a", 0, 0, 0], ["Rh", "4c", 0.25, 0.25, 0.25], ["Ir", "4d", 0.75, 0.75, 0.75], ["Zn", "4b", 0.5, 0.5, 0.5]], "relaxed_in": "r²SCAN", "starting_structure": "a calculated one from the Alexandria database"}, "values": {"sites": {"Ir": {"isomer_shift_mm_per_s": -0.43, "quadrupole_splitting_mm_per_s": 0, "contact_hyperfine_field_T": null}}}, "ground_state": {"method": "r²SCAN", "program": "dft", "energy_above_hull_meV_per_atom": 0, "magnetic_order": "ferromagnetic"}, "notes_on_the_results": {"notes": ["At Ir the calculation gives a contact hyperfine field of −133.6 T, counted as positive along the crystal's net spin moment.", "By Löwdin's projections, Ir's d orbitals hold 8.31 electrons. These counts move charge from anions to cations, so they compare only between sites with like neighbours, and to about 0.03 electron."]}, "run_times": {"this_property": ["r²SCAN single point with electric field gradients (4 atoms, 27×27×27 k-mesh, spin-polarised, 800 eV cutoff): 2.3 min on 16 vCPUs (AMD EPYC).", "r²SCAN single point with electric field gradients (4 atoms, 19×19×19 k-mesh, spin-polarised, 800 eV cutoff): 3.5 min on 4 vCPUs (AMD EPYC).", "r²SCAN single point (4 atoms, 16×16×16 k-mesh, spin-polarised): 48 s on 4 vCPUs (AMD EPYC).", "Together these used 54 vCPU-minutes."]}}